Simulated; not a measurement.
{"material": "amorphous SiO₂/largely crystalline HfO₂ with an oxide layer of 50% Ba and 50% Pa", "family": "dipole layers between amorphous silica and largely crystalline hafnia", "design": {"dopant": "Ba", "codopant": "Pa", "share": 50}, "added_cations_1e14_per_cm2": {"Ba": 3.63, "Pa": 3.63}, "method": "Learned potentials made this structure. NEP89 quenched the two films, and PET-MAD relaxed them, and then, with every mass set to 25 u, melted the middle of the stack at 5000 K, held it at 3200 K for 4.5 ps, cooled it to 1400 K in 9 ps and then to 100 K, and relaxed it. r²SCAN at 500 eV (PAW, Γ point, dipole correction) then relaxed it for up to 12 steps, towards 0.12 eV/Å. Atoms tagged 0 stayed where the potentials put them, and those tagged 2 moved as one body. The undoped stacks' and crystalline oxides' values were calculated beforehand in the DFT code, with the same PAW files. A threshold shift is the vacuum step of a blank, which is the same stack with a layer of HfO₂, less this stack's.", "check_against_measurements": "This method missed its check: for six elements, differences between mean shifts were 0.32 V off, where 0.25 was allowed and predicting no change gives 0.44. That supports a large change's direction, and not its size. The other quantities are unchecked. No measured shift was compared for Ba. No measured shift was compared for Pa.", "limits": "There is no silicon channel, gate metal or fixed charge, and the layer was put at the interface by hand. The potentials have no explicit long-range electrostatics. PET-MAD's energies favour large dipoles more than r²SCAN's do, so it probably exaggerates differences between layers. The slab's free faces can set its gap. The melt's height is fixed by an assumed volume for each oxide, which the added thickness mostly repeats.", "note": "This is one small glass. Its step scatters from glass to glass by 0.6 to 1.2 V, depending on the layer, so only the mean of many is a prediction. A state's shares are as the DFT code divides it among the atoms, and another division would give other shares.", "zero_of_the_shifts": "The blank only adds HfO₂ to HfO₂, which should shift nothing, yet its vacuum step lies 0.26 ± 0.05 V from that of the stack with no layer, for an unknown cause. So the zero of these shifts is unsure by about that much, and those from the blank were mostly more negative than the measured ones.", "threshold_shift_of_all_cells_V": {"mean": -0.665, "standard_error": 0.073, "cells": 128, "mean_from_the_stack_with_no_layer": -0.401}, "r2SCAN": {"vacuum_step_hafnia_less_silica_eV": -0.215, "slab_gap_eV": 3.172, "highest_filled_state_shares": {"O": 0.95, "Si": 0.0, "Hf": 0.04, "Pa": 0.0, "Ba": 0.0}, "lowest_empty_state_shares": {"O": 0.09, "Si": 0.0, "Hf": 0.01, "Pa": 0.9, "Ba": 0.0}, "threshold_shift_V": -1.208, "largest_force_left_eV_per_angstrom": 0.086, "dopants": {"Ba": {"effective_coordination_number": 5.58, "oxygen_bond_angstrom": 2.754, "share_of_its_oxygens_on_Si": 0.58, "share_of_its_oxygens_on_Hf": 0.32}, "Pa": {"effective_coordination_number": 5.32, "oxygen_bond_angstrom": 2.175, "share_of_its_oxygens_on_Si": 0.26, "share_of_its_oxygens_on_Hf": 0.58}}, "Si_O_Si_bridges": 42, "oxygens_on_one_Si": 11, "O_O_bonds": 0}, "structure_from_the_learned_potentials": {"cell_angstrom": [10.5, 10.5, 30.0], "elements": "O O Si O O O O O O Si Si O Si Si Si O O O Si O O O Si O O O Si Si O O Si O O O Si O Si O O Si O O O O O Si O Si O Si Si O O Si Si Si O O O O O Si O O O O Si Si O O O O Hf Hf O Hf O O Hf O Hf O O Hf Hf O Hf O Hf O O O O O O Hf O O O O O Hf O Hf O O Hf Hf O O Hf O O O O O O O O O Hf O O O O Hf O O Hf Hf Hf O O Hf O Hf Hf O O O O O Hf O O Pa Ba O Pa O O O O O Ba Ba O Ba O O O O O O Pa Pa", "tags": "1000010001111101010001000001111010010001110111011001110010010001001010101112121211112221212222111111221111212121222121221211221211112222222211221111111111111111111111", "positions_angstrom": [[5.104, 4.399, 10.315], [2.27, 1.735, 8.564], [4.449, 5.534, 6.366], [8.019, 7.15, 5.373], [8.524, 3.012, 6.598], [0.469, 4.305, 10.642], [5.318, 6.712, 5.625], [0.569, 9.319, 8.814], [6.514, 10.289, 7.864], [2.866, 0.74, 9.8], [3.148, 9.77, 12.32], [5.813, 8.828, 9.898], [7.985, 1.819, 14.721], [1.323, 8.328, 14.587], [6.81, 8.898, 8.681], [8.31, 2.68, 13.34], [5.598, 1.404, 6.001], [8.346, 9.038, 9.327], [6.651, 0.181, 6.266], [6.735, 7.722, 7.571], [9.37, 0.597, 8.017], [4.073, 2.907, 12.962], [8.494, 4.187, 7.71], [1.124, 5.967, 8.489], [9.398, 8.479, 7.064], [2.342, 7.92, 7.342], [1.857, 1.486, 6.976], [9.766, 3.107, 10.309], [4.056, 1.596, 10.51], [0.078, 6.907, 10.856], [7.348, 3.177, 12.157], [7.057, 4.287, 8.411], [4.058, 5.412, 12.681], [2.818, 5.676, 6.272], [5.484, 4.293, 8.756], [4.869, 4.528, 15.031], [4.62, 2.615, 6.498], [8.17, 0.663, 5.829], [8.886, 5.684, 7.294], [5.683, 8.332, 11.437], [8.627, 0.473, 18.963], [5.853, 6.708, 11.318], [1.88, 10.378, 6.744], [4.1, 8.575, 11.778], [2.212, 0.028, 11.176], [0.523, 5.752, 9.947], [4.791, 5.529, 7.961], [3.776, 4.25, 13.853], [4.22, 0.403, 12.859], [1.972, 9.331, 7.977], [1.638, 6.504, 7.022], [8.371, 3.669, 10.993], [3.361, 0.372, 17.343], [5.327, 5.254, 11.674], [9.27, 1.555, 6.694], [6.573, 7.714, 5.951], [2.21, 9.153, 13.453], [0.367, 1.914, 6.417], [4.869, 4.063, 5.766], [6.274, 1.999, 11.773], [4.868, 2.918, 8.1], [9.285, 6.987, 6.412], [3.149, 9.836, 8.969], [6.502, 4.517, 12.53], [9.59, 3.572, 8.738], [6.321, 9.27, 5.479], [4.675, 1.742, 12.027], [9.541, 9.507, 8.32], [1.681, 9.03, 16.026], [3.066, 2.214, 6.179], [10.131, 1.677, 10.776], [0.346, 6.641, 6.021], [4.826, 4.494, 20.591], [4.988, 4.598, 17.08], [10.112, 3.291, 20.895], [3.15, 0.785, 23.089], [6.622, 0.359, 17.296], [8.4, 9.877, 22.611], [4.866, 10.001, 20.497], [6.649, 7.472, 24.624], [8.339, 4.359, 20.508], [6.543, 3.284, 20.382], [10.17, 0.513, 21.012], [6.864, 1.722, 18.95], [10.15, 6.033, 23.101], [3.146, 4.658, 24.574], [8.403, 3.368, 24.197], [8.571, 3.042, 18.817], [4.901, 8.62, 24.195], [6.79, 0.564, 20.874], [1.401, 7.149, 22.808], [4.899, 1.903, 22.804], [4.9, 7.151, 22.806], [3.148, 9.909, 24.557], [8.37, 5.671, 18.99], [8.367, 9.566, 20.443], [10.203, 5.803, 20.891], [3.285, 3.243, 20.28], [1.309, 5.659, 18.802], [3.049, 0.518, 20.992], [10.148, 7.471, 24.623], [3.15, 6.032, 23.101], [4.877, 1.106, 19.247], [1.453, 4.491, 20.451], [3.288, 3.374, 17.32], [10.153, 8.512, 20.661], [6.649, 6.035, 23.098], [2.903, 1.88, 18.801], [10.154, 2.218, 24.617], [1.127, 8.399, 18.63], [8.4, 8.622, 24.196], [5.216, 8.176, 18.114], [8.405, 4.627, 22.618], [1.404, 1.902, 22.799], [1.396, 9.874, 22.61], [5.085, 5.497, 18.92], [6.652, 9.914, 24.567], [3.326, 8.878, 19.764], [4.906, 9.875, 22.611], [10.155, 4.661, 24.575], [10.149, 1.862, 19.501], [3.15, 2.215, 24.624], [6.666, 5.84, 20.951], [0.115, 4.027, 16.114], [4.896, 4.625, 22.618], [4.9, 3.368, 24.199], [8.391, 8.178, 18.812], [6.651, 4.661, 24.569], [10.193, 7.003, 19.157], [6.626, 7.0, 19.103], [1.409, 9.629, 20.363], [3.126, 5.675, 21.036], [8.399, 7.152, 22.806], [10.152, 0.783, 23.091], [6.65, 2.221, 24.62], [1.4, 8.618, 24.195], [6.65, 0.786, 23.092], [3.153, 7.469, 24.627], [10.15, 9.912, 24.566], [8.402, 1.902, 22.804], [8.384, 5.673, 14.837], [1.172, 3.071, 18.884], [1.403, 3.367, 24.197], [1.4, 4.623, 22.616], [6.382, 1.44, 14.609], [5.078, 0.795, 16.109], [9.289, 10.019, 12.289], [6.748, 8.843, 12.486], [3.296, 8.556, 17.457], [1.245, 0.585, 18.95], [4.66, 9.255, 15.716], [10.28, 8.447, 14.155], [1.656, 6.752, 14.795], [6.461, 8.576, 20.443], [6.16, 7.104, 14.571], [9.546, 9.508, 16.665], [8.863, 0.496, 14.717], [10.406, 5.584, 13.305], [8.166, 2.832, 15.952], [10.037, 6.473, 17.076], [6.633, 5.92, 16.948], [3.456, 6.277, 16.876], [2.307, 4.243, 14.475], [5.937, 2.927, 17.521], [1.698, 5.137, 16.571], [8.59, 4.834, 16.665]]}, "structure_after_r2SCAN": {"cell_angstrom": [10.5, 10.5, 30.0], "elements": "O O Si O O O O O O Si Si O Si Si Si O O O Si O O O Si O O O Si Si O O Si O O O Si O Si O O Si O O O O O Si O Si O Si Si O O Si Si Si O O O O O Si O O O O Si Si O O O O Hf Hf O Hf O O Hf O Hf O O Hf Hf O Hf O Hf O O O O O O Hf O O O O O Hf O Hf O O Hf Hf O O Hf O O O O O O O O O Hf O O O O Hf O O Hf Hf Hf O O Hf O Hf Hf O O O O O Hf O O Pa Ba O Pa O O O O O Ba Ba O Ba O O O O O O Pa Pa", "tags": "1000010001111101010001000001111010010001110111011001110010010001001010101112121211112221212222111111221111212121222121221211221211112222222211221111111111111111111111", "positions_angstrom": [[5.102, 4.433, 10.303], [2.27, 1.735, 8.564], [4.449, 5.534, 6.366], [8.019, 7.15, 5.373], [8.524, 3.012, 6.598], [0.459, 4.321, 10.635], [5.318, 6.712, 5.625], [0.569, 9.319, 8.814], [6.514, 10.289, 7.864], [2.883, 0.756, 9.785], [3.118, 9.838, 12.292], [5.786, 8.862, 9.87], [7.972, 2.009, 14.717], [1.207, 8.421, 14.487], [6.81, 8.898, 8.681], [8.319, 2.83, 13.311], [5.598, 1.404, 6.001], [8.341, 9.04, 9.318], [6.651, 0.181, 6.266], [6.735, 7.722, 7.571], [9.37, 0.597, 8.017], [4.04, 2.981, 12.922], [8.494, 4.187, 7.71], [1.124, 5.967, 8.489], [9.398, 8.479, 7.064], [2.342, 7.92, 7.342], [1.857, 1.486, 6.976], [9.75, 3.142, 10.312], [4.081, 1.614, 10.48], [0.047, 6.926, 10.836], [7.325, 3.265, 12.131], [7.057, 4.287, 8.411], [3.98, 5.479, 12.565], [2.818, 5.676, 6.272], [5.484, 4.293, 8.756], [4.783, 4.683, 14.932], [4.62, 2.615, 6.498], [8.17, 0.663, 5.829], [8.886, 5.684, 7.294], [5.648, 8.395, 11.414], [8.528, 0.704, 18.86], [5.84, 6.777, 11.295], [1.88, 10.378, 6.744], [4.068, 8.642, 11.751], [2.197, 0.098, 11.147], [0.514, 5.771, 9.946], [4.791, 5.529, 7.961], [3.692, 4.357, 13.768], [4.188, 0.472, 12.84], [1.972, 9.331, 7.977], [1.638, 6.504, 7.022], [8.349, 3.732, 10.958], [3.274, 0.622, 17.244], [5.308, 5.325, 11.646], [9.27, 1.555, 6.694], [6.573, 7.714, 5.951], [2.151, 9.214, 13.386], [0.367, 1.914, 6.417], [4.869, 4.063, 5.766], [6.266, 2.069, 11.764], [4.868, 2.918, 8.1], [9.285, 6.987, 6.412], [3.149, 9.836, 8.969], [6.475, 4.594, 12.505], [9.59, 3.572, 8.738], [6.321, 9.27, 5.479], [4.662, 1.805, 12.01], [9.541, 9.507, 8.32], [1.61, 9.089, 15.926], [3.066, 2.214, 6.179], [10.088, 1.701, 10.766], [0.346, 6.641, 6.021], [4.719, 4.728, 20.498], [4.85, 4.809, 16.989], [9.996, 3.534, 20.793], [3.049, 1.046, 22.982], [6.481, 0.574, 17.222], [8.299, 10.137, 22.503], [4.788, 10.312, 20.414], [6.548, 7.732, 24.516], [8.228, 4.6, 20.409], [6.435, 3.537, 20.257], [10.086, 0.754, 20.9], [6.767, 1.963, 18.82], [10.049, 6.293, 22.993], [3.045, 4.919, 24.467], [8.302, 3.628, 24.09], [8.457, 3.284, 18.713], [4.8, 8.88, 24.087], [6.693, 0.817, 20.755], [1.3, 7.409, 22.701], [4.798, 2.164, 22.696], [4.799, 7.411, 22.698], [3.047, 10.169, 24.45], [8.288, 5.89, 18.864], [8.26, 9.806, 20.329], [10.101, 6.053, 20.794], [3.183, 3.492, 20.171], [1.211, 5.879, 18.72], [2.925, 0.79, 20.867], [10.047, 7.731, 24.516], [3.049, 6.292, 22.993], [4.773, 1.404, 19.156], [1.364, 4.726, 20.359], [3.145, 3.647, 17.232], [10.054, 8.765, 20.538], [6.548, 6.296, 22.99], [2.782, 2.103, 18.714], [10.053, 2.479, 24.51], [1.092, 8.609, 18.56], [8.299, 8.883, 24.088], [5.121, 8.297, 17.92], [8.304, 4.888, 22.51], [1.303, 2.163, 22.691], [1.294, 10.135, 22.503], [4.983, 5.705, 18.816], [6.551, 10.175, 24.459], [3.28, 9.196, 19.609], [4.804, 10.136, 22.504], [10.054, 4.921, 24.467], [10.038, 2.11, 19.404], [3.049, 2.476, 24.516], [6.574, 6.1, 20.836], [-0.028, 4.316, 15.932], [4.795, 4.885, 22.511], [4.798, 3.628, 24.091], [8.299, 8.392, 18.719], [6.55, 4.922, 24.461], [10.121, 7.23, 19.079], [6.526, 7.226, 18.995], [1.303, 9.894, 20.27], [3.026, 5.926, 20.922], [8.298, 7.412, 22.699], [10.051, 1.044, 22.983], [6.549, 2.482, 24.512], [1.299, 8.879, 24.088], [6.549, 1.046, 22.984], [3.052, 7.729, 24.519], [10.048, 10.173, 24.458], [8.3, 2.163, 22.696], [8.239, 5.9, 14.802], [1.07, 3.297, 18.8], [1.302, 3.628, 24.089], [1.299, 4.884, 22.508], [6.381, 1.605, 14.556], [4.975, 1.072, 16.01], [9.164, 10.19, 12.31], [6.692, 8.947, 12.46], [3.208, 8.782, 17.407], [1.122, 0.806, 18.822], [4.556, 9.57, 15.654], [10.175, 8.631, 14.085], [1.488, 6.833, 14.649], [6.322, 8.853, 20.263], [6.009, 7.36, 14.604], [9.55, 9.709, 16.62], [8.872, 0.706, 14.722], [10.229, 5.553, 13.257], [8.13, 3.057, 15.912], [10.004, 6.669, 16.983], [6.53, 6.111, 16.864], [3.326, 6.484, 16.726], [2.225, 4.348, 14.375], [5.804, 3.118, 17.354], [1.568, 5.368, 16.465], [8.479, 5.081, 16.623]]}, "run_times": ["melt and quench of 2 cells with the learned potential PET-MAD, 64 runs (166 atoms): 2,533 to 7,048 s each on 4 vCPUs (AMD EPYC, Intel Xeon).", "r²SCAN relaxation, 128 runs (166 atoms): 292 to 1,799 s each on 16 vCPUs (AMD EPYC, Intel Xeon).", "HSE06 single point, 4 runs (166 atoms): 450 to 884 s each on 16 vCPUs (AMD EPYC, Intel Xeon)."]}